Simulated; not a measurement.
{"formula": "CH4LiO3P", "space_group": "P2_1/c", "property": "one free layer's structure and bands, and the energy to peel it off the crystal", "method": {"name": "r²SCAN+rVV10, with HSE06 for the gap that is marked so", "program": "dft", "known_error": "In our tests its exfoliation energies lay within the wide scatter of measurements for three crystals and 35% under the one measurement for a fourth, the gaps of 11 monolayers were on average a fifth narrower than tunnelling spectra give on a substrate (which itself narrows them), and the ionisation energies of three dichalcogenides were within 0.15 eV of the usual values on a substrate, so that with the narrow gaps their affinities came out 0.4 to 0.6 eV too large, while wide-gap BN's ionisation energy was 1.5 eV too small. Those tests were all without HSE06."}, "notes": ["X lies along the layer's a, and Y along its b.", "The layer's values leave out spin–orbit coupling.", "The shortest contact between the crystal's layers is H–H.", "The layer was relaxed with about 14 Å of vacuum between its images, keeping its symmetry, and wasn't tested for distortions or unstable vibrations. Its cell is converged to about 0.3% by its stress, with any steps made between relaxations in fixed cells.", "The space group and the ground state are the bulk crystal's, as are the sizes of the errors in the later notes, though their warnings about the method hold for the layer too.", "The remaining notes are on the crystal's structure and ground state.", "The gap in r²SCAN+rVV10 is typically 20 to 30% too narrow, by our tests."], "caution": "Some of these results are doubtful; see the notes after them.", "values": {"exfoliation_energy_meV_per_Å2": 9.9, "exfoliation_energy_meV_per_atom": 11, "layer_band_gap_eV": 6.35, "layer_gap_is_direct": false, "layer_least_direct_gap_eV": 6.61, "layer_valence_top_at": "a point 0.9 of the way from Γ to X", "layer_conduction_bottom_at": "Γ", "layer_band_gap_hse06_eV": 7.0, "layer_ionisation_energy_eV": 6.79, "layer_electron_affinity_eV": 0.44, "layer_magnetic_order": "none", "layer_thickness_between_outermost_nuclei_Å": 8.13, "layer_strain_when_freed_percent": {"least": 0.0, "greatest": 0.4}, "layer_spacing_in_the_crystal_Å": 9.12, "shortest_contact_between_layers_Å": 2.49}, "structure": {"free_layer": {"layer_group_in_its_standard_setting": "p2_1/b11", "cell": {"a": 4.577, "b": 9.292, "gamma": 90.0}, "columns": ["element", "x", "y", "height_Å"], "atoms": [["Li", 0.0961, 0.1395, -0.061], ["Li", 0.4039, 0.6395, -0.061], ["Li", 0.5961, 0.3605, 0.061], ["Li", 0.9039, 0.8605, 0.061], ["H", 0.2058, 0.8813, -4.063], ["H", 0.2942, 0.3813, -4.063], ["H", 0.0144, 0.2527, -3.751], ["H", 0.4856, 0.7527, -3.751], ["H", 0.131, 0.7273, -3.062], ["H", 0.369, 0.2273, -3.062], ["H", 0.6753, 0.5105, -2.051], ["H", 0.8247, 0.0105, -2.051], ["H", 0.1753, 0.9895, 2.051], ["H", 0.3247, 0.4895, 2.051], ["H", 0.631, 0.7727, 3.062], ["H", 0.869, 0.2727, 3.062], ["H", 0.5144, 0.2473, 3.751], ["H", 0.9856, 0.7473, 3.751], ["H", 0.7058, 0.6187, 4.063], ["H", 0.7942, 0.1187, 4.063], ["C", 0.204, 0.3071, -3.326], ["C", 0.296, 0.8071, -3.326], ["C", 0.704, 0.1929, 3.326], ["C", 0.796, 0.6929, 3.326], ["P", 0.0967, 0.4042, -1.864], ["P", 0.4033, 0.9042, -1.864], ["P", 0.5967, 0.0958, 1.864], ["P", 0.9033, 0.5958, 1.864], ["O", 0.6204, 0.025, -2.373], ["O", 0.8796, 0.525, -2.373], ["O", 0.1325, 0.9771, -1.285], ["O", 0.3675, 0.4771, -1.285], ["O", 0.5581, 0.8069, -0.884], ["O", 0.9419, 0.3069, -0.884], ["O", 0.0581, 0.6931, 0.884], ["O", 0.4419, 0.1931, 0.884], ["O", 0.6325, 0.5229, 1.285], ["O", 0.8675, 0.0229, 1.285], ["O", 0.1204, 0.475, 2.373], ["O", 0.3796, 0.975, 2.373]], "relaxed_in": "r²SCAN+rVV10"}, "bulk_crystal": {"cell": {"a": 9.185, "b": 4.577, "c": 9.256, "beta": 96.82}, "sites": [["Li", "4e", 0.0062, 0.0949, 0.1405], ["H", "4e", 0.2244, 0.6734, 0.538], ["H", "4e", 0.3368, 0.1298, 0.7691], ["H", "4e", 0.4085, 0.0107, 0.2973], ["H", "4e", 0.4489, 0.221, 0.9339], ["C", "4e", 0.3648, 0.1995, 0.35], ["P", "4e", 0.2044, 0.0953, 0.429], ["O", "4e", 0.0962, 0.5586, 0.8189], ["O", "4e", 0.1415, 0.1329, 0.9945], ["O", "4e", 0.2595, 0.6219, 0.057]], "relaxed_in": "r²SCAN+rVV10", "starting_structure": "a measured one from the Crystallography Open Database"}}, "ground_state": {"method": "r²SCAN+rVV10", "program": "dft", "energy_above_hull_meV_per_atom": 27, "magnetic_order": "none"}, "notes_on_the_results": {"notes": ["Where the edges lie is less sure than the gap, since other valleys may come close.", "In HSE06, by the DFT code, at the same positions and without spin–orbit coupling, the layer's gap is 7.00 eV, indirect by 0.25 eV. The crystal's gap in HSE06 is 7.59 eV.", "The lowest empty level lies so near the vacuum's that it may be a diffuse state, which spreads out from the layer's faces. Its depth, and so the gap and the affinity, can depend much on the functional."]}, "run_times": {"this_property": ["r²SCAN+rVV10 single point, 10 runs (40 atoms): from 7 s (45 k-points) to 9 s (15 k-points, cell with vacuum) on 16 vCPUs (AMD EPYC), summing to 84 s.", "r²SCAN+rVV10 relaxation in a fixed cell, 6 runs (40 atoms): from 11 s (15 k-points, cell with vacuum, 5 steps) to 16 s (15 k-points, cell with vacuum, 6 steps) on 16 vCPUs (AMD EPYC), summing to 82 s.", "r²SCAN+rVV10 single point with band energies, 3 runs (40 atoms, 15 k-points, cell with vacuum): from 13 s (bands at 22 k-points) to 24 s (bands at 40 k-points) on 16 vCPUs (AMD EPYC), summing to 53 s.", "HSE06 single point with band energies (40 atoms, 8 k-points, bands at 1 k-point, cell with vacuum): 27 s on 32 vCPUs (AMD EPYC).", "HSE06 single point with band energies (40 atoms, 12 k-points, bands at 1 k-point): 21 s on 16 vCPUs (AMD EPYC).", "Together these used 78 vCPU-minutes."]}}